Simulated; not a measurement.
{"formula": "Ag2CdSnSe3S", "space_group": "Cm", "property": "lattice thermal conductivity", "of": {"temperature_K": 300}, "method": {"name": "the phonons' Boltzmann equation by relaxation times, with three-phonon and isotope scattering, and wave-like tunnelling between branches, on forces from r²SCAN+rVV10", "program": "The DFT code and phono3py 4.13, with our own scripts for the force constants", "known_error": "In our tests near 300 K, some in PBEsol, crystals that were too anharmonic for this method or had imaginary modes came out at 0.3 to 4 times the measured value."}, "notes": ["Se and S are ordered here on sites with like surroundings, over which a real sample may mix them at random. The conductivity is the ordered model's. Scattering by disorder is left out, so the disordered alloy's may be several times lower, above all where it mixes unlike masses.", "An element's sites are numbered in the order in which the structure lists them.", "Wavevectors q are in the reciprocal axes of the conventional cell.", "The values leave out spin–orbit coupling.", "The remaining notes are on the crystal's structure and ground state.", "r²SCAN+rVV10 puts Cu's and Ag's filled d levels too high, so such a compound's gap is typically 0.6 to 1.1 eV too narrow, and can close."], "caution": "Some of these results are doubtful; see the notes after them.", "structure": {"cell": {"a": 8.29, "b": 8.4, "c": 7.368, "beta": 123.9}, "sites": [["Ag", "4b", 0, 0.2329, 0], ["Cd", "2a", 0.4971, 0, 0.4806], ["Sn", "2a", 1.0028, 0, 0.4867], ["Se", "2a", 0.6324, 0, 0.2278], ["Se", "4b", 0.1202, 0.2434, 0.7351], ["S", "2a", 0.1245, 0, 0.253]], "relaxed_in": "r²SCAN+rVV10", "starting_structure": "a calculated one from the Open Quantum Materials Database"}, "values": {"conductivity_W_per_m_K": null}, "ground_state": {"method": "r²SCAN+rVV10", "program": "dft", "energy_above_hull_meV_per_atom": 18, "magnetic_order": "none"}, "notes_on_the_results": {"notes": ["The conductivity isn't settled, since the fitted force constants give imaginary phonons, among them one of 4i cm⁻¹ at q = (0, 0, 1/2) (in the Brillouin zone of Cm), with 74% of its kinetic energy on Ag and 23% on Se (15% on Se2), which may be the fit's error or a real instability.", "With the imaginary modes simply left out, phono3py gives 0.45 W/(m K) at 300 K, as a mean over directions, with principal values from 0.33 to 0.53. That is by relaxation times and tunnelling, and without four-phonon scattering. It may be far off, and counts as no value. In our test in DFT, five real crystals with modes of up to 110i cm⁻¹ came out at 0.3 to 1.9 times their measured conductivities.", "Its harmonic spectrum, by frozen waves, leaves it unsettled whether any mode is imaginary. The lowest came out at 6i cm⁻¹ at q = (0, 0, 1/2)."]}, "run_times": {"this_property": ["Drawing of randomly displaced supercells: 1 s on 4 vCPUs (AMD EPYC).", "r²SCAN+rVV10 single point, 134 runs: from 44 s (24 atoms, 36 k-points) to 9.1 min (40 atoms, 24 k-points) on 4 vCPUs, summing to 4.3 h.", "r²SCAN+rVV10 single point, 13 runs: from 3 s (32 atoms, 24 k-points) to 5 s (40 atoms, 60 k-points) on one H100 GPU, summing to 50 s.", "r²SCAN+rVV10 single point, 35 runs: from 16 s (24 atoms, 36 k-points) to 1.7 min (40 atoms, 30 k-points) on 16 vCPUs, summing to 21 min.", "phono3py, harmonic phonons, after a fit of force constants to given forces (8 atoms, 1,458 q-points): 97 s on 16 vCPUs (AMD EPYC).", "phono3py, phonon Boltzmann transport by relaxation times with three-phonon scattering, after a fit of force constants to given forces (8 atoms, 1,458 q-points): 3.6 min on 16 vCPUs (Intel Xeon).", "Together these used 24 vCPU-hours and 50 s of an H100."]}}